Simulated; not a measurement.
{"formula": "Ni2ZrSnO6", "space_group": "R3", "property": "dielectric response", "method": {"name": "r²SCAN+U (U = 2.4 eV on Ni) finite displacements for the vibrations and the Born charges, by forces and Berry phases, and HSE06 perturbation theory for the electronic permittivity, at 0 K, in its magnetic order", "program": "dft", "known_error": "In our tests of this method on magnetic insulators in which HSE06 gave a value, most of them with a U, the electronic permittivity was typically 5% from the measured one (12 crystals, whose mean errors reached 10%), and the static one typically 7% (15, many measured at room temperature, whose mean errors reached 21%)."}, "notes": ["Perturbation theory here doesn't take r²SCAN with spin, so the electronic permittivity is HSE06's, on the same structure.", "The indices and the reflectance, at normal incidence, hold well below the gap and above the vibrations, and the polarisability is by Clausius and Mossotti's relation. A single permittivity is a mean over directions, and the single index and the reflectance follow from the mean electronic permittivity. The principal indices are listed lowest first, and the birefringence is their spread.", "Tensors have x along a and y in the plane of a and b, and a Born tensor is that of the atom at its site's listed position, with a row for each direction of the field. An element's sites are numbered in the structure's order.", "The listed frequencies are harmonic, at Γ and transverse, with each degenerate set given once. Stability away from Γ wasn't calculated.", "The static permittivity is for a cell that keeps its shape, so it leaves out any part from a piezoelectric strain.", "The values leave out spin–orbit coupling.", "The remaining notes are on the crystal's structure and ground state.", "In our tests on oxides of divalent Mn or Ni, the gap in r²SCAN with a U was mostly too narrow, by up to 1.8 eV.", "r²SCAN+U can choose the wrong magnetic order, or give one to a crystal that really has none."], "values": {"static_permittivity": 13.7, "electronic_permittivity": 4.33, "ionic_permittivity": 9.37, "refractive_index": 2.08, "principal_refractive_indices": [2.062, 2.089, 2.089], "birefringence": 0.027, "reflectance_below_the_gap": 0.123, "electronic_polarisability_Å3_per_formula_unit": 14.1, "static_permittivity_tensor": [[13.2, 0, 0], [0, 13.2, 0], [0, 0, 14.7]], "electronic_permittivity_tensor": [[4.36, 0, 0], [0, 4.36, 0], [0, 0, 4.25]], "born_charges_e": [{"site": "Ni1", "mean": 2.0, "tensor": [[1.99, -0.08, 0], [0.08, 1.99, 0], [0, 0, 2.01]]}, {"site": "Ni2", "mean": 1.97, "tensor": [[2.01, 0.03, 0], [-0.03, 2.01, 0], [0, 0, 1.9]]}, {"site": "Zr", "mean": 5.4, "tensor": [[5.51, -0.41, 0], [0.41, 5.51, 0], [0, 0, 5.17]]}, {"site": "Sn", "mean": 4.4, "tensor": [[4.36, 0.41, 0], [-0.41, 4.36, 0], [0, 0, 4.47]]}, {"site": "O1", "mean": -2.34, "tensor": [[-1.94, -0.24, -0.47], [-0.17, -2.86, -0.63], [-0.56, -0.74, -2.22]]}, {"site": "O2", "mean": -2.25, "tensor": [[-1.98, -0.14, 0.25], [-0.24, -2.45, -0.59], [0.27, -0.57, -2.3]]}], "infrared_active_frequencies_cm-1": [168, 197, 201, 215, 266, 288, 289, 308, 322, 391, 396, 440, 444, 527, 537, 558, 606, 714], "permittivity_that_each_adds": [0.03, 0.94, 0.53, 0.22, 0.1, 1.28, 0.4, 1.01, 0.98, 1.81, 0.01, 0.77, 0.19, 0.02, 0.39, 0.42, 0.25, 0.0], "other_optical_frequencies_cm-1": [], "highest_polar_longitudinal_frequency_cm-1": 719}, "structure": {"cell": {"a": 5.228, "c": 14.203}, "sites": [["Ni", "3a", 0, 0, 0], ["Ni", "3a", 0, 0, 0.4963], ["Zr", "3a", 0, 0, 0.2043], ["Sn", "3a", 0, 0, 0.7007], ["O", "9b", 0.0014, 0.6995, 0.6005], ["O", "9b", 0.0303, 0.3604, 0.7653]], "relaxed_in": "r²SCAN+U (U = 2.4 eV on Ni)", "starting_structure": "a calculated one from the Alexandria database"}, "ground_state": {"method": "r²SCAN+U", "program": "dft", "energy_above_hull_meV_per_atom": 51, "magnetic_order": "ferrimagnetic"}, "notes_on_the_results": {"notes": ["Of the 9.37 that the ions add to the mean permittivity, 1.81 comes from the vibration at 391 cm⁻¹ (kinetic energy 87% O), 1.28 from that at 288 cm⁻¹ (42% O, 30% Ni and 22% Zr) and 1.01 from that at 308 cm⁻¹ (43% O, 32% Ni and 18% Sn). The lowest vibration that adds 0.1 or more is at 197 cm⁻¹ (43% Zr, 27% Sn and 23% Ni), and adds 0.94. The polar vibrations' mean frequency, weighted by what each adds and taken over inverse squares, is 299 cm⁻¹.", "The lowest optical vibration's kinetic energy is 56% Ni, 25% Zr and 17% Sn, and the highest one's 100% O.", "For comparison, the crystal was relaxed again and calculated wholly in PBEsol, with a U of 6.2 eV on Ni. Its volume there is 0.2% smaller. Its gap on the k-mesh is then 3.26 eV. That gives a mean electronic permittivity of 4.93 and a static one of 14.9, with the lowest vibration at 164 cm⁻¹. That relaxation, and any run in PBEsol with phonons or Berry phases, count in this record's times, but not in its values.", "The remaining notes are on the crystal's structure and ground state.", "Its opposed Ni moments are equal, as in an antiferromagnet, and it counts as ferrimagnetic only because no symmetry relates their sites."]}, "run_times": {"this_property": ["r²SCAN+U finite-difference Γ-point phonons with their ground state (10 atoms, 98 k-points, spin-polarised): 2.4 min on 16 vCPUs (Intel Xeon).", "r²SCAN+U single point with Berry-phase polarisation, 21 runs (10 atoms, 5×5×5 k-mesh, spin-polarised): 23 to 66 s each on 4 vCPUs (Intel Xeon), summing to 20 min.", "HSE06 single point (10 atoms, 25 k-points, spin-polarised): 16 s on 16 vCPUs (Intel Xeon).", "HSE06 DFPT permittivity and Born charges with their ground state (10 atoms, 25 k-points, further k-points of its own for the field's response, spin-polarised): 3.6 min on 16 vCPUs (Intel Xeon).", "PBEsol+U single point, 2 runs (10 atoms, spin-polarised): 10 s (98 k-points) and 23 s (7×7×7 k-mesh) on 4 vCPUs (Intel Xeon).", "PBEsol+U relaxation (10 atoms, 98 k-points, spin-polarised, 5 steps): 15 s on 4 vCPUs (Intel Xeon).", "PBEsol+U single point with band energies (10 atoms, 7×7×7 k-mesh, bands at 92 k-points, spin-polarised): 13 s on 16 vCPUs (Intel Xeon).", "PBEsol+U single point with band energies (10 atoms, 7×7×7 k-mesh, bands at 33 k-points, spin-polarised): 39 s on 4 vCPUs (Intel Xeon).", "PBEsol+U DFPT Γ-point phonons, permittivity and Born charges with their ground state (10 atoms, 98 k-points, further k-points of its own for the field's response, spin-polarised): 19 s on 16 vCPUs (AMD EPYC).", "Together these used 3.2 vCPU-hours."]}}